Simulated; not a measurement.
{"formula": "Nb4GaAl", "space_group": "P4/mcc", "property": "optical response and colour of a metal", "method": {"name": "r²SCAN", "program": "dft", "known_error": "In our tests on 21 metals, its reflectance near 633 nm missed the measured one by 4 percentage points in the median, but by 19 to 28 in copper, TiN and AuAl₂, and in an earlier test by 38 in VN."}, "notes": ["The spectrum is that of independent particles, without local fields or spin–orbit coupling. The free electrons' damping isn't calculated, but taken as 0.1 eV. The transitions between bands are smeared by 0.1 eV, and their lifetimes, which would smooth peaks and dips, are left out.", "A reflectance is a flat surface's at normal incidence, and the colour is that of its mirror reflection in daylight. They and ε are means over polarisations. The film is free-standing and has that mean ε, and the sunlight is AM1.5G. The sphere is far smaller than the wavelength, and a value for a range is a mean over photon energy.", "The lowest plasmon is taken as the first energy at which ε₁ rises through zero with an ε₂ under 2, or under 5 if that zero is sharp. The strongest peak of energy loss can lie far higher. Over 8 eV ε₁ often grazes zero, so the plasmon can be many eV wide, and another zero could have counted. Its energy hasn't been tested against measurement."], "structure": {"cell": {"a": 6.305, "c": 5.195}, "sites": [["Nb", "8m", 0.1535, 0.3431, 0], ["Ga", "2a", 0, 0, 0.25], ["Al", "2c", 0.5, 0.5, 0.25]], "relaxed_in": "r²SCAN", "starting_structure": "a calculated one from the Alexandria database"}, "values": {"unscreened_plasma_energy_of_free_electrons_eV": 3.7, "least_unscreened_plasma_energy_over_polarisations_eV": 3.38, "polarisation_of_plasmon_and_onset": "along c", "lowest_plasmon_eV": 19.13, "interband_onset_eV": null, "reflectance_percent": {"450 nm": 55, "550 nm": 57, "633 nm": 56, "650 nm": 57}, "permittivity_at_633_nm": {"ε1": 1.8, "ε2": 25}, "interband_ε2": {"0.5 eV": 52, "0.75 eV": 42, "1 eV": 38, "1.25 eV": 38, "1.5 eV": 32, "2 eV": 24, "3 eV": 15, "5 eV": 11}, "colour_CIELAB": {"L*": 80, "a*": -2, "b*": 1, "C*": 2}, "sunlight_absorbed_by_an_opaque_piece_percent": 41, "daylight_through_a_10_nm_film_percent": 17, "width_of_hyperbolic_range_eV": 0.0, "absorption_of_a_small_sphere_in_water_um2_per_um3": {"400 to 700 nm": 13, "700 to 1350 nm": 3.9}, "mean_interband_ε2_from_800_to_2500_nm": 39}, "ground_state": {"method": "r²SCAN", "program": "dft", "energy_above_hull_meV_per_atom": 85, "magnetic_order": "none"}, "notes_on_the_results": {"notes": ["The free electrons' plasma energy is 3.70 eV (3.4 across c and 4.3 along c). The plasmon is given for light polarised along c, where the crystal conducts best. That polarisation's ε₁ first rises through zero at 3.02 eV, but with an ε₂ of 13 that is too damped to count as a plasmon. The lowest zero that is sharp, or has little loss, is the plasmon at 19.13 eV.", "For light polarised along c, the ε₂ of the transitions between bands is already over 1 at 0.3 eV, the lowest energy that is looked at, so no onset is given. A clear window, in which it stays under 1 just above the plasmon, is looked for only where the plasmon lies under 5 eV.", "At 633 nm, by axis, ε is 4.4 + 27i across c and −3.3 + 19i along c.", "The absorption of a small sphere of it in water has no strong, clear peak between 0.5 and 5 eV, but rises to 47 μm² per μm³ by 5 eV. The sphere's plasmon needs ε₁ near −3.5 and a small ε₂.", "From 0.56 eV to 2.30 eV, ε₁ is negative for one polarisation and positive for another, and that is the widest of several such stretches. But to count as hyperbolic it has to be larger in size than ε₂ in both, and no such range is 0.05 eV wide. Within that stretch it comes nearest at 0.83 eV, where ε is 14 + 39i across c and −16 + 43i along c."]}, "run_times": {"this_property": ["r²SCAN single point with independent-particle optics (12 atoms, 300 k-points, 150-point k-mesh for the optics, 172 bands, k·p interpolation between the k-points): 1.7 min on 4 vCPUs (Intel Xeon)."]}}